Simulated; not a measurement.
{"formula": "Li3B7O12", "space_group": "P-1", "property": "infrared spectrum", "method": {"name": "r²SCAN, from the harmonic vibrations at Γ and the Born charges", "program": "dft", "known_error": "In our tests of r²SCAN on 200 measured infrared and Raman lines of 41 crystals, half of the frequencies were within 1.6% and nine in ten within 7%, soft ones worst, but no intensity was compared with a measurement."}, "notes": ["By symmetry, the optical modes are 66Ag, seen in Raman spectra alone; and 63Au, seen in infrared spectra alone.", "Only a few kinds of bond are examined in naming a mode's motion, so it may also stretch others.", "The lines are at their harmonic, transverse frequencies. Stability away from Γ wasn't calculated. Intensities are areas, averaged over directions and for a mole of the formula as it's written. A relative one has the largest as 100, and is null where symmetry forbids the line. Only the main shares of the kinetic energy are given.", "The remaining notes are on the crystal's structure and ground state.", "The gap in r²SCAN is typically 20 to 30% too narrow, by our tests."], "caution": "Some of these results are doubtful; see the notes after them.", "values": {"infrared_active_lines": 63, "strongest_line_cm-1": 908, "its_intensity_km_per_mol": 1903, "total_intensity_km_per_mol": 18553, "highest_polar_longitudinal_frequency_cm-1": 1538, "lines": [{"frequency_cm-1": 101, "symmetry": "Ag", "relative_intensity": null, "raman_active": true, "kinetic_energy": "O 80%, B 16%"}, {"frequency_cm-1": 110, "symmetry": "Au", "relative_intensity": 0, "raman_active": false, "kinetic_energy": "O 86%"}, {"frequency_cm-1": 117, "symmetry": "Ag", "relative_intensity": null, "raman_active": true, "kinetic_energy": "O 77%, B 20%"}, {"frequency_cm-1": 120, "symmetry": "Ag", "relative_intensity": null, "raman_active": true, "kinetic_energy": "O 77%, B 19%"}, {"frequency_cm-1": 133, "symmetry": "Au", "relative_intensity": 5, "raman_active": false, "kinetic_energy": "O 51%, Li 44%"}, {"frequency_cm-1": 137, "symmetry": "Ag", "relative_intensity": null, "raman_active": true, "kinetic_energy": "O 80%, B 15%"}, {"frequency_cm-1": 144, "symmetry": "Ag", "relative_intensity": null, "raman_active": true, "kinetic_energy": "O 74%, B 23%"}, {"frequency_cm-1": 145, "symmetry": "Au", "relative_intensity": 2, "raman_active": false, "kinetic_energy": "O 70%, Li 17%"}, {"frequency_cm-1": 161, "symmetry": "Au", "relative_intensity": 2, "raman_active": false, "kinetic_energy": "O 71%, Li 22%"}, {"frequency_cm-1": 161, "symmetry": "Ag", "relative_intensity": null, "raman_active": true, "kinetic_energy": "Li 90%"}, {"frequency_cm-1": 176, "symmetry": "Ag", "relative_intensity": null, "raman_active": true, "kinetic_energy": "O 78%, B 16%"}, {"frequency_cm-1": 183, "symmetry": "Au", "relative_intensity": 0, "raman_active": false, "kinetic_energy": "O 84%"}, {"frequency_cm-1": 186, "symmetry": "Ag", "relative_intensity": null, "raman_active": true, "kinetic_energy": "O 81%"}, {"frequency_cm-1": 199, "symmetry": "Ag", "relative_intensity": null, "raman_active": true, "kinetic_energy": "O 85%"}, {"frequency_cm-1": 200, "symmetry": "Au", "relative_intensity": 1, "raman_active": false, "kinetic_energy": "O 82%"}, {"frequency_cm-1": 228, "symmetry": "Ag", "relative_intensity": null, "raman_active": true, "kinetic_energy": "O 82%"}, {"frequency_cm-1": 229, "symmetry": "Au", "relative_intensity": 2, "raman_active": false, "kinetic_energy": "O 59%, Li 27%"}, {"frequency_cm-1": 235, "symmetry": "Ag", "relative_intensity": null, "raman_active": true, "kinetic_energy": "O 70%, Li 17%"}, {"frequency_cm-1": 236, "symmetry": "Au", "relative_intensity": 2, "raman_active": false, "kinetic_energy": "O 58%, Li 33%"}, {"frequency_cm-1": 256, "symmetry": "Au", "relative_intensity": 5, "raman_active": false, "kinetic_energy": "O 50%, Li 45%"}, {"frequency_cm-1": 275, "symmetry": "Ag", "relative_intensity": null, "raman_active": true, "kinetic_energy": "O 77%"}, {"frequency_cm-1": 276, "symmetry": "Ag", "relative_intensity": null, "raman_active": true, "kinetic_energy": "O 48%, Li 41%"}, {"frequency_cm-1": 284, "symmetry": "Au", "relative_intensity": 0, "raman_active": false, "kinetic_energy": "O 73%, Li 19%"}, {"frequency_cm-1": 289, "symmetry": "Ag", "relative_intensity": null, "raman_active": true, "kinetic_energy": "O 46%, Li 44%"}, {"frequency_cm-1": 295, "symmetry": "Au", "relative_intensity": 0, "raman_active": false, "kinetic_energy": "O 64%, Li 18%, B 18%"}, {"frequency_cm-1": 305, "symmetry": "Au", "relative_intensity": 0, "raman_active": false, "kinetic_energy": "O 77%"}, {"frequency_cm-1": 313, "symmetry": "Ag", "relative_intensity": null, "raman_active": true, "kinetic_energy": "O 55%, Li 31%"}, {"frequency_cm-1": 326, "symmetry": "Ag", "relative_intensity": null, "raman_active": true, "kinetic_energy": "O 65%, Li 26%"}, {"frequency_cm-1": 333, "symmetry": "Au", "relative_intensity": 3, "raman_active": false, "kinetic_energy": "O 56%, Li 34%"}, {"frequency_cm-1": 334, "symmetry": "Ag", "relative_intensity": null, "raman_active": true, "kinetic_energy": "O 57%, Li 30%"}, {"frequency_cm-1": 347, "symmetry": "Ag", "relative_intensity": null, "raman_active": true, "kinetic_energy": "O 56%, Li 33%"}, {"frequency_cm-1": 349, "symmetry": "Au", "relative_intensity": 4, "raman_active": false, "kinetic_energy": "Li 53%, O 41%"}, {"frequency_cm-1": 365, "symmetry": "Au", "relative_intensity": 4, "raman_active": false, "kinetic_energy": "O 64%, Li 28%"}, {"frequency_cm-1": 366, "symmetry": "Au", "relative_intensity": 5, "raman_active": false, "kinetic_energy": "Li 55%, O 37%"}, {"frequency_cm-1": 370, "symmetry": "Ag", "relative_intensity": null, "raman_active": true, "kinetic_energy": "Li 62%, O 32%"}, {"frequency_cm-1": 373, "symmetry": "Ag", "relative_intensity": null, "raman_active": true, "kinetic_energy": "O 61%, Li 30%"}, {"frequency_cm-1": 378, "symmetry": "Au", "relative_intensity": 4, "raman_active": false, "kinetic_energy": "O 62%, Li 29%"}, {"frequency_cm-1": 379, "symmetry": "Au", "relative_intensity": 7, "raman_active": false, "kinetic_energy": "O 54%, Li 41%"}, {"frequency_cm-1": 385, "symmetry": "Ag", "relative_intensity": null, "raman_active": true, "kinetic_energy": "Li 64%, O 32%"}, {"frequency_cm-1": 392, "symmetry": "Ag", "relative_intensity": null, "raman_active": true, "kinetic_energy": "Li 49%, O 46%"}, {"frequency_cm-1": 403, "symmetry": "Ag", "relative_intensity": null, "raman_active": true, "kinetic_energy": "O 54%, Li 39%"}, {"frequency_cm-1": 405, "symmetry": "Au", "relative_intensity": 7, "raman_active": false, "kinetic_energy": "Li 68%, O 27%"}, {"frequency_cm-1": 415, "symmetry": "Au", "relative_intensity": 7, "raman_active": false, "kinetic_energy": "Li 67%, O 28%"}, {"frequency_cm-1": 420, "symmetry": "Au", "relative_intensity": 0, "raman_active": false, "kinetic_energy": "O 48%, Li 43%"}, {"frequency_cm-1": 424, "symmetry": "Ag", "relative_intensity": null, "raman_active": true, "kinetic_energy": "Li 67%, O 28%"}, {"frequency_cm-1": 436, "symmetry": "Ag", "relative_intensity": null, "raman_active": true, "kinetic_energy": "O 57%, Li 24%, B 18%"}, {"frequency_cm-1": 447, "symmetry": "Au", "relative_intensity": 5, "raman_active": false, "kinetic_energy": "O 53%, Li 34%"}, {"frequency_cm-1": 460, "symmetry": "Ag", "relative_intensity": null, "raman_active": true, "kinetic_energy": "Li 58%, O 35%"}, {"frequency_cm-1": 464, "symmetry": "Au", "relative_intensity": 4, "raman_active": false, "kinetic_energy": "O 60%, Li 30%"}, {"frequency_cm-1": 467, "symmetry": "Au", "relative_intensity": 18, "raman_active": false, "kinetic_energy": "Li 65%, O 25%"}, {"frequency_cm-1": 469, "symmetry": "Ag", "relative_intensity": null, "raman_active": true, "kinetic_energy": "O 61%, Li 25%"}, {"frequency_cm-1": 495, "symmetry": "Ag", "relative_intensity": null, "raman_active": true, "kinetic_energy": "O 53%, Li 34%"}, {"frequency_cm-1": 496, "symmetry": "Au", "relative_intensity": 1, "raman_active": false, "kinetic_energy": "O 74%"}, {"frequency_cm-1": 501, "symmetry": "Ag", "relative_intensity": null, "raman_active": true, "kinetic_energy": "O 72%, B 18%"}, {"frequency_cm-1": 503, "symmetry": "Au", "relative_intensity": 0, "raman_active": false, "kinetic_energy": "O 78%, B 17%"}, {"frequency_cm-1": 509, "symmetry": "Ag", "relative_intensity": null, "raman_active": true, "kinetic_energy": "O 61%, B 20%, Li 18%"}, {"frequency_cm-1": 513, "symmetry": "Ag", "relative_intensity": null, "raman_active": true, "kinetic_energy": "O 79%, B 15%"}, {"frequency_cm-1": 520, "symmetry": "Au", "relative_intensity": 2, "raman_active": false, "kinetic_energy": "O 70%, Li 19%"}, {"frequency_cm-1": 532, "symmetry": "Au", "relative_intensity": 8, "raman_active": false, "kinetic_energy": "O 64%, B 24%"}, {"frequency_cm-1": 540, "symmetry": "Ag", "relative_intensity": null, "raman_active": true, "kinetic_energy": "O 55%, Li 23%, B 21%"}, {"frequency_cm-1": 545, "symmetry": "Au", "relative_intensity": 5, "raman_active": false, "kinetic_energy": "O 76%"}, {"frequency_cm-1": 593, "symmetry": "Au", "relative_intensity": 1, "raman_active": false, "kinetic_energy": "O 69%, B 29%"}, {"frequency_cm-1": 595, "symmetry": "Ag", "relative_intensity": null, "raman_active": true, "kinetic_energy": "O 74%, B 23%"}, {"frequency_cm-1": 606, "symmetry": "Ag", "relative_intensity": null, "raman_active": true, "kinetic_energy": "O 68%, B 28%"}, {"frequency_cm-1": 620, "symmetry": "Au", "relative_intensity": 2, "raman_active": false, "kinetic_energy": "O 52%, B 44%"}, {"frequency_cm-1": 631, "symmetry": "Au", "relative_intensity": 3, "raman_active": false, "kinetic_energy": "O 79%, B 19%"}, {"frequency_cm-1": 635, "symmetry": "Ag", "relative_intensity": null, "raman_active": true, "kinetic_energy": "O 68%, B 30%"}, {"frequency_cm-1": 651, "symmetry": "Ag", "relative_intensity": null, "raman_active": true, "kinetic_energy": "B 60%, O 40%"}, {"frequency_cm-1": 653, "symmetry": "Au", "relative_intensity": 3, "raman_active": false, "kinetic_energy": "O 58%, B 41%"}, {"frequency_cm-1": 668, "symmetry": "Au", "relative_intensity": 8, "raman_active": false, "kinetic_energy": "B 69%, O 29%"}, {"frequency_cm-1": 670, "symmetry": "Ag", "relative_intensity": null, "raman_active": true, "kinetic_energy": "B 54%, O 45%"}, {"frequency_cm-1": 679, "symmetry": "Au", "relative_intensity": 8, "raman_active": false, "kinetic_energy": "O 63%, B 35%"}, {"frequency_cm-1": 684, "symmetry": "Ag", "relative_intensity": null, "raman_active": true, "kinetic_energy": "B 51%, O 48%"}, {"frequency_cm-1": 684, "symmetry": "Au", "relative_intensity": 6, "raman_active": false, "kinetic_energy": "B 64%, O 36%"}, {"frequency_cm-1": 696, "symmetry": "Ag", "relative_intensity": null, "raman_active": true, "kinetic_energy": "O 55%, B 43%"}, {"frequency_cm-1": 702, "symmetry": "Au", "relative_intensity": 5, "raman_active": false, "kinetic_energy": "O 52%, B 47%"}, {"frequency_cm-1": 710, "symmetry": "Ag", "relative_intensity": null, "raman_active": true, "kinetic_energy": "B 50%, O 49%"}, {"frequency_cm-1": 717, "symmetry": "Au", "relative_intensity": 2, "raman_active": false, "kinetic_energy": "B 61%, O 38%"}, {"frequency_cm-1": 723, "symmetry": "Ag", "relative_intensity": null, "raman_active": true, "kinetic_energy": "O 53%, B 46%"}, {"frequency_cm-1": 734, "symmetry": "Au", "relative_intensity": 1, "raman_active": false, "kinetic_energy": "O 71%, B 29%"}, {"frequency_cm-1": 745, "symmetry": "Ag", "relative_intensity": null, "raman_active": true, "kinetic_energy": "B 52%, O 47%"}, {"frequency_cm-1": 755, "symmetry": "Au", "relative_intensity": 5, "raman_active": false, "kinetic_energy": "O 87%"}, {"frequency_cm-1": 756, "symmetry": "Ag", "relative_intensity": null, "raman_active": true, "kinetic_energy": "O 85%"}, {"frequency_cm-1": 774, "symmetry": "Ag", "relative_intensity": null, "raman_active": true, "kinetic_energy": "O 88%"}, {"frequency_cm-1": 782, "symmetry": "Au", "relative_intensity": 10, "raman_active": false, "kinetic_energy": "O 85%"}, {"frequency_cm-1": 803, "symmetry": "Ag", "relative_intensity": null, "raman_active": true, "kinetic_energy": "O 75%, B 24%"}, {"frequency_cm-1": 804, "symmetry": "Au", "relative_intensity": 17, "raman_active": false, "kinetic_energy": "O 72%, B 27%"}, {"frequency_cm-1": 829, "symmetry": "Au", "relative_intensity": 32, "raman_active": false, "kinetic_energy": "B 53%, O 46%"}, {"frequency_cm-1": 841, "symmetry": "Ag", "relative_intensity": null, "raman_active": true, "kinetic_energy": "B 51%, O 49%", "motion": "stretches B–O"}, {"frequency_cm-1": 849, "symmetry": "Ag", "relative_intensity": null, "raman_active": true, "kinetic_energy": "O 61%, B 39%"}, {"frequency_cm-1": 878, "symmetry": "Ag", "relative_intensity": null, "raman_active": true, "kinetic_energy": "B 64%, O 36%", "motion": "stretches B–O"}, {"frequency_cm-1": 879, "symmetry": "Au", "relative_intensity": 12, "raman_active": false, "kinetic_energy": "B 59%, O 41%", "motion": "stretches B–O"}, {"frequency_cm-1": 895, "symmetry": "Au", "relative_intensity": 83, "raman_active": false, "kinetic_energy": "B 56%, O 44%", "motion": "stretches B–O"}, {"frequency_cm-1": 902, "symmetry": "Ag", "relative_intensity": null, "raman_active": true, "kinetic_energy": "O 57%, B 43%", "motion": "stretches B–O"}, {"frequency_cm-1": 908, "symmetry": "Au", "relative_intensity": 100, "raman_active": false, "kinetic_energy": "B 54%, O 46%", "motion": "stretches B–O"}, {"frequency_cm-1": 939, "symmetry": "Ag", "relative_intensity": null, "raman_active": true, "kinetic_energy": "B 60%, O 39%", "motion": "stretches B–O"}, {"frequency_cm-1": 942, "symmetry": "Au", "relative_intensity": 42, "raman_active": false, "kinetic_energy": "O 50%, B 50%", "motion": "stretches B–O"}, {"frequency_cm-1": 962, "symmetry": "Au", "relative_intensity": 18, "raman_active": false, "kinetic_energy": "O 57%, B 43%", "motion": "stretches B–O"}, {"frequency_cm-1": 963, "symmetry": "Ag", "relative_intensity": null, "raman_active": true, "kinetic_energy": "B 57%, O 43%", "motion": "stretches B–O"}, {"frequency_cm-1": 991, "symmetry": "Au", "relative_intensity": 40, "raman_active": false, "kinetic_energy": "B 57%, O 42%", "motion": "stretches B–O"}, {"frequency_cm-1": 997, "symmetry": "Ag", "relative_intensity": null, "raman_active": true, "kinetic_energy": "B 55%, O 45%", "motion": "stretches B–O"}, {"frequency_cm-1": 1006, "symmetry": "Au", "relative_intensity": 43, "raman_active": false, "kinetic_energy": "O 52%, B 48%", "motion": "stretches B–O"}, {"frequency_cm-1": 1010, "symmetry": "Ag", "relative_intensity": null, "raman_active": true, "kinetic_energy": "O 55%, B 45%", "motion": "stretches B–O"}, {"frequency_cm-1": 1040, "symmetry": "Au", "relative_intensity": 17, "raman_active": false, "kinetic_energy": "O 61%, B 39%", "motion": "stretches B–O"}, {"frequency_cm-1": 1044, "symmetry": "Ag", "relative_intensity": null, "raman_active": true, "kinetic_energy": "O 74%, B 26%", "motion": "stretches B–O"}, {"frequency_cm-1": 1071, "symmetry": "Au", "relative_intensity": 10, "raman_active": false, "kinetic_energy": "B 57%, O 42%", "motion": "stretches B–O"}, {"frequency_cm-1": 1083, "symmetry": "Ag", "relative_intensity": null, "raman_active": true, "kinetic_energy": "B 52%, O 47%", "motion": "stretches B–O"}, {"frequency_cm-1": 1096, "symmetry": "Au", "relative_intensity": 17, "raman_active": false, "kinetic_energy": "O 66%, B 34%", "motion": "stretches B–O"}, {"frequency_cm-1": 1108, "symmetry": "Ag", "relative_intensity": null, "raman_active": true, "kinetic_energy": "O 58%, B 42%", "motion": "stretches B–O"}, {"frequency_cm-1": 1131, "symmetry": "Au", "relative_intensity": 15, "raman_active": false, "kinetic_energy": "O 54%, B 46%", "motion": "stretches B–O"}, {"frequency_cm-1": 1134, "symmetry": "Ag", "relative_intensity": null, "raman_active": true, "kinetic_energy": "O 51%, B 48%", "motion": "stretches B–O"}, {"frequency_cm-1": 1142, "symmetry": "Au", "relative_intensity": 22, "raman_active": false, "kinetic_energy": "B 56%, O 44%", "motion": "stretches B–O"}, {"frequency_cm-1": 1186, "symmetry": "Ag", "relative_intensity": null, "raman_active": true, "kinetic_energy": "B 53%, O 46%", "motion": "stretches B–O"}, {"frequency_cm-1": 1289, "symmetry": "Ag", "relative_intensity": null, "raman_active": true, "kinetic_energy": "B 71%, O 29%", "motion": "stretches B–O"}, {"frequency_cm-1": 1294, "symmetry": "Ag", "relative_intensity": null, "raman_active": true, "kinetic_energy": "B 68%, O 32%", "motion": "stretches B–O"}, {"frequency_cm-1": 1299, "symmetry": "Au", "relative_intensity": 46, "raman_active": false, "kinetic_energy": "B 65%, O 35%", "motion": "stretches B–O"}, {"frequency_cm-1": 1309, "symmetry": "Au", "relative_intensity": 65, "raman_active": false, "kinetic_energy": "B 74%, O 25%", "motion": "stretches B–O"}, {"frequency_cm-1": 1335, "symmetry": "Ag", "relative_intensity": null, "raman_active": true, "kinetic_energy": "B 79%, O 21%", "motion": "stretches B–O"}, {"frequency_cm-1": 1336, "symmetry": "Au", "relative_intensity": 89, "raman_active": false, "kinetic_energy": "B 78%, O 22%", "motion": "stretches B–O"}, {"frequency_cm-1": 1344, "symmetry": "Ag", "relative_intensity": null, "raman_active": true, "kinetic_energy": "B 75%, O 25%", "motion": "stretches B–O"}, {"frequency_cm-1": 1360, "symmetry": "Au", "relative_intensity": 13, "raman_active": false, "kinetic_energy": "B 75%, O 25%", "motion": "stretches B–O"}, {"frequency_cm-1": 1383, "symmetry": "Ag", "relative_intensity": null, "raman_active": true, "kinetic_energy": "B 71%, O 28%", "motion": "stretches B–O"}, {"frequency_cm-1": 1400, "symmetry": "Au", "relative_intensity": 39, "raman_active": false, "kinetic_energy": "B 71%, O 29%", "motion": "stretches B–O"}, {"frequency_cm-1": 1404, "symmetry": "Ag", "relative_intensity": null, "raman_active": true, "kinetic_energy": "B 74%, O 25%", "motion": "stretches B–O"}, {"frequency_cm-1": 1410, "symmetry": "Au", "relative_intensity": 62, "raman_active": false, "kinetic_energy": "B 73%, O 27%", "motion": "stretches B–O"}, {"frequency_cm-1": 1429, "symmetry": "Ag", "relative_intensity": null, "raman_active": true, "kinetic_energy": "B 70%, O 30%", "motion": "stretches B–O"}, {"frequency_cm-1": 1439, "symmetry": "Au", "relative_intensity": 19, "raman_active": false, "kinetic_energy": "B 69%, O 31%", "motion": "stretches B–O"}, {"frequency_cm-1": 1495, "symmetry": "Ag", "relative_intensity": null, "raman_active": true, "kinetic_energy": "B 70%, O 30%", "motion": "stretches B–O"}, {"frequency_cm-1": 1503, "symmetry": "Au", "relative_intensity": 17, "raman_active": false, "kinetic_energy": "B 69%, O 31%", "motion": "stretches B–O"}]}, "structure": {"cell": {"a": 6.493, "b": 7.842, "c": 8.524, "alpha": 91.91, "beta": 104.94, "gamma": 99.42}, "sites": [["Li", "2i", 0.0151, 0.3061, 0.1857], ["Li", "2i", 0.2178, 0.8005, 0.5303], ["Li", "2i", 0.4862, 0.9238, 0.1929], ["B", "2i", 0.0435, 0.7096, 0.1865], ["B", "2i", 0.0935, 0.0363, 0.7021], ["B", "2i", 0.2145, 0.1367, 0.9944], ["B", "2i", 0.2494, 0.1322, 0.4632], ["B", "2i", 0.2668, 0.504, 0.7728], ["B", "2i", 0.3859, 0.5735, 0.2119], ["B", "2i", 0.4418, 0.275, 0.2761], ["O", "2i", 0.0357, 0.8293, 0.3176], ["O", "2i", 0.0507, 0.1365, 0.3545], ["O", "2i", 0.0593, 0.2381, 0.9742], ["O", "2i", 0.0646, 0.4677, 0.7925], ["O", "2i", 0.2253, 0.0282, 0.8686], ["O", "2i", 0.2616, 0.0563, 0.6074], ["O", "2i", 0.2716, 0.7048, 0.1901], ["O", "2i", 0.3165, 0.4146, 0.2564], ["O", "2i", 0.3277, 0.6586, 0.7129], ["O", "2i", 0.3603, 0.1361, 0.1424], ["O", "2i", 0.4093, 0.3899, 0.8143], ["O", "2i", 0.4399, 0.1987, 0.4303]], "relaxed_in": "r²SCAN", "starting_structure": "a measured one from the Crystallography Open Database"}, "ground_state": {"method": "r²SCAN", "program": "dft", "energy_above_hull_meV_per_atom": 0, "magnetic_order": "none"}, "notes_on_the_results": {"notes": ["The second strongest line, at 1336 cm⁻¹, is 89% as strong as the strongest, so a small error could make them change places.", "The Born charges, as means over directions and each element's atoms, are 1.10 for Li, 2.23 for B and −1.58 for O. A line's dipole needn't follow from the mean Born charges, since their principal values run from 0.72 to 3.07 for B and from −2.81 to −0.60 for O."]}, "run_times": {"this_property": ["r²SCAN DFPT Γ-point phonons, permittivity and Born charges with their ground state (44 atoms, 24 k-points, further k-points of its own for the field's response): 2.6 min on 16 vCPUs (Intel Xeon)."]}}